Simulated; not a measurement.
{"formula": "La3InGe2", "space_group": "Immm", "property": "electric field gradients and quadrupole couplings", "method": {"name": "r²SCAN", "program": "dft", "known_error": "In our tests on 74 crystals, none a known magnet or with a U, 83 quadrupole couplings lay typically 10% from the measured ones, but small ones can be far off, and in four salts with nearly degenerate d orbitals Fe's Mössbauer splittings were mostly 1.6 to 3 times too large."}, "notes": ["The gradients are for atoms at rest. Vzz is the tensor's principal value of largest size. A coupling is the size of eQVzz/h, for the isotope's tabulated quadrupole moment Q (Stone, IAEA, INDC(NDS)-0833, 2021). A site's number counts its element's sites in the structure's order.", "Spin–orbit coupling is left out, which can move the gradients at and beside In. In our tests it moved some heavy elements' by next to nothing, and Bi's in Bi₂Se₃ by over half.", "The gradients are those of the magnetic state, whose order, uneven filling of the orbitals or slight distortion can give a site a gradient or an asymmetry that the structure's symmetry forbids. Where it makes a site's atoms differ, the largest is given. An NQR line leaves out the hyperfine field of that order, which would split it."], "caution": "Some of these results are doubtful; see the notes after them.", "values": {"sites": {"La1": {"Vzz_1e21_V_per_m2": -7.92, "asymmetry": 0.39, "isotope": "139La", "quadrupole_coupling_size_MHz": 39.5, "highest_NQR_line_MHz": 8.33}, "La2": {"Vzz_1e21_V_per_m2": 6.59, "asymmetry": 0.03, "isotope": "139La", "quadrupole_coupling_size_MHz": 32.8, "highest_NQR_line_MHz": 7.03}, "In": {"Vzz_1e21_V_per_m2": -21.6, "asymmetry": 0.11, "Vzz_axis": "along a", "isotope": "115In", "quadrupole_coupling_size_MHz": 403, "highest_NQR_line_MHz": 67.0}, "Ge": {"Vzz_1e21_V_per_m2": -5.64, "asymmetry": 0.98, "isotope": "73Ge", "quadrupole_coupling_size_MHz": 26.7, "highest_NQR_line_MHz": 4.09}}}, "structure": {"cell": {"a": 4.549, "b": 4.674, "c": 16.357}, "sites": [["La", "2a", 0, 0, 0], ["La", "4j", 0.5, 0, 0.3266], ["In", "2c", 0.5, 0.5, 0], ["Ge", "4j", 0.5, 0, 0.1393]], "relaxed_in": "r²SCAN", "starting_structure": "a calculated one from the Alexandria database"}, "ground_state": {"method": "r²SCAN", "program": "dft", "energy_above_hull_meV_per_atom": 108, "magnetic_order": "ferromagnetic", "kind_of_order_is_decided_in_this_method": false}, "notes_on_the_results": {"notes": ["By Löwdin's projections, In's p orbital along the axis of Vzz holds 0.88 electrons, and the two across it 0.58 each on average. These counts move charge from anions to cations, so they compare only between sites with like neighbours, and to about 0.03 electron. In our tests such counts followed large changes of a gradient, but not always those of about 10%.", "At La1, La2 and Ge, a coarser mesh of k-points may change the gradient by up to a quarter, or by 0.04 × 10²¹ V/m² where it is small.", "Where the asymmetry is near 1, Vzz's sign and axis say little.", "The remaining notes are on the crystal's structure and ground state.", "The magnetic order is undecided, since the lowest states are too close to rank with confidence. DFT often gives a metal weak moments that the real one lacks, so this one's may not be real."]}, "run_times": {"this_property": ["r²SCAN single point with electric field gradients, 2 runs (6 atoms, spin-polarised): 52 s (1,125 k-points) and 79 s (2,352 k-points) on 16 vCPUs (Intel Xeon).", "r²SCAN single point (6 atoms, 512 k-points, spin-polarised): 4.6 min on 4 vCPUs (Intel Xeon).", "Together these used 53 vCPU-minutes."]}}